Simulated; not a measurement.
{"material": "amorphous SiO₂/largely crystalline HfO₂ with an oxide layer of 75% Ce and 25% Ga", "family": "dipole layers between amorphous silica and largely crystalline hafnia", "design": {"dopant": "Ce", "codopant": "Ga", "share": 25}, "added_cations_1e14_per_cm2": {"Ce": 5.44, "Ga": 1.81}, "method": "Learned potentials made this structure. NEP89 quenched the two films, and PET-MAD relaxed them, and then, with every mass set to 25 u, melted the middle of the stack at 5000 K, held it at 3200 K for 4.5 ps, cooled it to 1400 K in 9 ps and then to 100 K, and relaxed it. r²SCAN at 500 eV (PAW, Γ point, dipole correction) then relaxed it for up to 12 steps, towards 0.12 eV/Å. Atoms tagged 0 stayed where the potentials put them, and those tagged 2 moved as one body. The undoped stacks' and crystalline oxides' values were calculated beforehand in the DFT code, with the same PAW files. A threshold shift is the vacuum step of a blank, which is the same stack with a layer of HfO₂, less this stack's.", "check_against_measurements": "This method missed its check: for six elements, differences between mean shifts were 0.32 V off, where 0.25 was allowed and predicting no change gives 0.44. That supports a large change's direction, and not its size. The other quantities are unchecked. No measured shift was compared for Ce. No measured shift was compared for Ga.", "limits": "There is no silicon channel, gate metal or fixed charge, and the layer was put at the interface by hand. The potentials have no explicit long-range electrostatics. PET-MAD's energies favour large dipoles more than r²SCAN's do, so it probably exaggerates differences between layers. The slab's free faces can set its gap. The melt's height is fixed by an assumed volume for each oxide, which the added thickness mostly repeats.", "note": "This is one small glass. Its step scatters from glass to glass by 0.6 to 1.2 V, depending on the layer, so only the mean of many is a prediction. A state's shares are as the DFT code divides it among the atoms, and another division would give other shares.", "zero_of_the_shifts": "The blank only adds HfO₂ to HfO₂, which should shift nothing, yet its vacuum step lies 0.26 ± 0.05 V from that of the stack with no layer, for an unknown cause. So the zero of these shifts is unsure by about that much, and those from the blank were mostly more negative than the measured ones.", "threshold_shift_of_all_cells_V": {"mean": -0.463, "standard_error": 0.065, "cells": 123, "mean_from_the_stack_with_no_layer": -0.201}, "r2SCAN": {"vacuum_step_hafnia_less_silica_eV": -0.045, "slab_gap_eV": 0.276, "highest_filled_state_shares": {"O": 0.96, "Si": 0.0, "Hf": 0.04, "Ce": 0.0, "Ga": 0.0}, "lowest_empty_state_shares": {"O": 0.04, "Si": 0.0, "Hf": 0.0, "Ce": 0.96, "Ga": 0.0}, "threshold_shift_V": -1.377, "largest_force_left_eV_per_angstrom": 0.103, "dopants": {"Ce": {"effective_coordination_number": 4.5, "oxygen_bond_angstrom": 2.193, "share_of_its_oxygens_on_Si": 0.32, "share_of_its_oxygens_on_Hf": 0.68}, "Ga": {"effective_coordination_number": 3.44, "oxygen_bond_angstrom": 1.8, "share_of_its_oxygens_on_Si": 0.43, "share_of_its_oxygens_on_Hf": 0.57}}, "Si_O_Si_bridges": 40, "oxygens_on_one_Si": 16, "O_O_bonds": 0}, "structure_from_the_learned_potentials": {"cell_angstrom": [10.5, 10.5, 30.0], "elements": "O O Si O O O O O O Si Si O Si Si Si O O O Si O O O Si O O O Si Si O O Si O O O Si O Si O O Si O O O O O Si O Si O Si Si O O Si Si Si O O O O O Si O O O O Si Si O O O O Hf Hf O Hf O O Hf O Hf O O Hf Hf O Hf O Hf O O O O O O Hf O O O O O Hf O Hf O O Hf Hf O O Hf O O O O O O O O O Hf O O O O Hf O O Hf Hf Hf O O Hf O Hf Hf O O O O O Hf O O Ce O Ce O Ce O O Ga Ce O O O Ga Ce O O O O Ce O O O", "tags": "10000100011111010100010000011110100100011101110110011100100100010010101011121212111122212122221111112211112121212221212212112212111122222222112211111111111111111111111", "positions_angstrom": [[5.274, 4.608, 10.443], [2.27, 1.735, 8.685], [4.449, 5.534, 6.488], [8.019, 7.15, 5.495], [8.524, 3.012, 6.72], [6.561, 5.655, 13.109], [5.318, 6.712, 5.747], [0.569, 9.319, 8.935], [6.514, 10.289, 7.985], [2.927, 0.77, 9.799], [1.142, 7.7, 15.514], [5.805, 8.61, 10.016], [3.33, 3.127, 13.015], [2.173, 6.216, 17.77], [6.81, 8.898, 8.803], [8.288, 4.045, 11.072], [5.598, 1.404, 6.122], [8.332, 9.049, 9.434], [6.651, 0.181, 6.387], [6.735, 7.722, 7.693], [9.37, 0.597, 8.139], [8.378, 6.876, 19.071], [8.494, 4.187, 7.832], [1.124, 5.967, 8.611], [9.398, 8.479, 7.186], [2.342, 7.92, 7.464], [1.857, 1.486, 7.098], [9.738, 3.702, 10.472], [4.303, 1.281, 10.463], [2.804, 3.148, 14.537], [1.054, 1.72, 11.867], [7.057, 4.287, 8.533], [4.207, 1.749, 12.984], [2.818, 5.676, 6.394], [5.484, 4.293, 8.877], [9.687, 1.452, 18.206], [4.62, 2.615, 6.62], [8.17, 0.663, 5.95], [8.886, 5.684, 7.416], [5.35, 8.424, 11.555], [2.082, 2.254, 17.037], [4.568, 6.997, 11.738], [1.88, 10.378, 6.866], [1.064, 7.383, 11.016], [1.77, 0.538, 10.946], [1.314, 5.983, 10.24], [4.791, 5.529, 8.083], [8.754, 2.783, 15.058], [4.334, 9.668, 11.966], [1.972, 9.331, 8.099], [1.638, 6.504, 7.144], [10.257, 2.289, 11.105], [0.865, 0.876, 13.214], [4.203, 5.451, 11.339], [9.27, 1.555, 6.816], [6.573, 7.714, 6.073], [0.694, 6.412, 14.629], [0.367, 1.914, 6.539], [4.869, 4.063, 5.888], [4.032, 4.534, 12.674], [4.868, 2.918, 8.222], [9.285, 6.987, 6.534], [3.149, 9.836, 9.091], [10.303, 7.884, 16.446], [9.59, 3.572, 8.86], [6.321, 9.27, 5.601], [4.878, 0.735, 11.9], [9.541, 9.507, 8.442], [1.637, 8.852, 14.465], [3.066, 2.214, 6.3], [2.83, 5.49, 10.513], [0.346, 6.641, 6.142], [1.216, 4.826, 20.42], [8.456, 5.02, 19.793], [6.416, 8.353, 20.432], [3.142, 0.709, 22.968], [6.536, 0.646, 20.884], [8.392, 9.8, 22.489], [5.003, 9.683, 20.392], [6.64, 7.395, 24.502], [7.628, 10.258, 13.461], [6.689, 5.511, 20.878], [3.923, 0.078, 15.748], [3.314, 4.005, 16.252], [10.141, 5.956, 22.979], [3.138, 4.582, 24.452], [8.395, 3.292, 24.075], [6.737, 1.026, 17.262], [4.893, 8.543, 24.073], [7.494, 3.173, 19.335], [1.393, 7.072, 22.686], [4.89, 1.827, 22.682], [4.892, 7.074, 22.684], [3.139, 9.832, 24.436], [4.605, 0.044, 18.559], [5.52, 10.039, 16.744], [1.588, 4.924, 16.875], [10.007, 5.897, 20.932], [10.253, 0.634, 20.905], [6.142, 5.032, 18.351], [10.14, 7.394, 24.502], [3.142, 5.955, 22.979], [5.481, 7.971, 16.851], [4.914, 4.778, 20.213], [10.05, 3.569, 19.928], [1.682, 0.087, 18.65], [6.641, 5.959, 22.976], [0.262, 3.06, 17.934], [10.145, 2.142, 24.495], [10.14, 2.996, 15.882], [8.392, 8.546, 24.074], [9.424, 4.714, 17.819], [8.397, 4.551, 22.496], [1.396, 1.826, 22.677], [1.387, 9.798, 22.488], [8.976, 4.028, 13.961], [6.644, 9.838, 24.445], [3.151, 5.492, 20.88], [4.897, 9.799, 22.49], [10.146, 4.584, 24.453], [1.694, 9.616, 20.411], [3.142, 2.139, 24.502], [4.656, 2.926, 19.747], [3.322, 8.555, 20.336], [4.887, 4.548, 22.496], [4.891, 3.291, 24.077], [2.1, 2.944, 11.986], [6.642, 4.585, 24.447], [6.491, 2.947, 17.602], [3.257, 1.689, 18.886], [8.395, 8.271, 20.376], [0.009, 8.656, 19.844], [8.39, 7.075, 22.685], [10.144, 0.707, 22.969], [6.642, 2.145, 24.498], [1.392, 8.542, 24.073], [6.642, 0.709, 22.97], [3.144, 7.392, 24.505], [10.141, 9.836, 24.444], [8.393, 1.826, 22.682], [8.31, 9.804, 19.095], [7.558, 3.402, 15.995], [1.394, 3.291, 24.075], [1.392, 4.547, 22.494], [4.687, 5.435, 15.714], [8.482, 1.392, 20.12], [3.671, 5.682, 18.189], [1.989, 0.757, 15.321], [3.154, 0.692, 20.78], [9.578, 5.59, 15.923], [9.296, 9.333, 12.789], [6.563, 8.479, 12.612], [7.846, 4.568, 12.685], [0.741, 9.002, 12.414], [2.31, 7.427, 16.675], [8.386, 1.406, 14.319], [6.679, 9.535, 15.025], [5.258, 6.256, 17.353], [10.145, 9.728, 17.893], [0.279, 4.882, 10.824], [1.934, 3.273, 19.287], [0.266, 0.094, 16.062], [1.252, 6.299, 19.04], [6.082, 7.126, 14.543], [7.722, 6.556, 15.51], [4.518, 2.783, 17.195], [6.456, 0.724, 12.13]]}, "structure_after_r2SCAN": {"cell_angstrom": [10.5, 10.5, 30.0], "elements": "O O Si O O O O O O Si Si O Si Si Si O O O Si O O O Si O O O Si Si O O Si O O O Si O Si O O Si O O O O O Si O Si O Si Si O O Si Si Si O O O O O Si O O O O Si Si O O O O Hf Hf O Hf O O Hf O Hf O O Hf Hf O Hf O Hf O O O O O O Hf O O O O O Hf O Hf O O Hf Hf O O Hf O O O O O O O O O Hf O O O O Hf O O Hf Hf Hf O O Hf O Hf Hf O O O O O Hf O O Ce O Ce O Ce O O Ga Ce O O O Ga Ce O O O O Ce O O O", "tags": "10000100011111010100010000011110100100011101110110011100100100010010101011121212111122212122221111112211112121212221212212112212111122222222112211111111111111111111111", "positions_angstrom": [[5.265, 4.568, 10.442], [2.27, 1.735, 8.685], [4.449, 5.534, 6.488], [8.019, 7.15, 5.495], [8.524, 3.012, 6.72], [6.577, 5.536, 13.07], [5.318, 6.712, 5.747], [0.569, 9.319, 8.935], [6.514, 10.289, 7.985], [2.956, 0.774, 9.795], [1.068, 7.499, 15.476], [5.821, 8.588, 10.026], [3.35, 3.079, 13.091], [2.141, 5.975, 17.708], [6.81, 8.898, 8.803], [8.301, 3.934, 11.122], [5.598, 1.404, 6.122], [8.333, 9.05, 9.429], [6.651, 0.181, 6.387], [6.735, 7.722, 7.693], [9.37, 0.597, 8.139], [8.636, 6.638, 19.275], [8.494, 4.187, 7.832], [1.124, 5.967, 8.611], [9.398, 8.479, 7.186], [2.342, 7.92, 7.464], [1.857, 1.486, 7.098], [9.742, 3.648, 10.48], [4.353, 1.242, 10.452], [2.932, 3.066, 14.633], [1.064, 1.665, 11.901], [7.057, 4.287, 8.533], [4.209, 1.688, 12.973], [2.818, 5.676, 6.394], [5.484, 4.293, 8.877], [9.891, 1.204, 18.28], [4.62, 2.615, 6.62], [8.17, 0.663, 5.95], [8.886, 5.684, 7.416], [5.344, 8.36, 11.562], [2.177, 2.044, 17.024], [4.543, 6.941, 11.702], [1.88, 10.378, 6.866], [1.08, 7.348, 11.004], [1.827, 0.54, 10.955], [1.31, 5.933, 10.24], [4.791, 5.529, 8.083], [8.729, 2.567, 15.182], [4.33, 9.614, 11.962], [1.972, 9.331, 8.099], [1.638, 6.504, 7.144], [10.302, 2.233, 11.079], [0.84, 0.737, 13.193], [4.188, 5.387, 11.345], [9.27, 1.555, 6.816], [6.573, 7.714, 6.073], [0.637, 6.186, 14.627], [0.367, 1.914, 6.539], [4.869, 4.063, 5.888], [4.028, 4.484, 12.687], [4.868, 2.918, 8.222], [9.285, 6.987, 6.534], [3.149, 9.836, 9.091], [10.246, 7.715, 16.41], [9.59, 3.572, 8.86], [6.321, 9.27, 5.601], [4.899, 0.676, 11.899], [9.541, 9.507, 8.442], [1.623, 8.605, 14.386], [3.066, 2.214, 6.3], [2.812, 5.406, 10.517], [0.346, 6.641, 6.142], [1.539, 4.552, 20.509], [8.769, 4.786, 19.948], [6.653, 8.1, 20.539], [3.443, 0.387, 23.097], [6.834, 0.357, 21.005], [8.692, 9.478, 22.618], [5.23, 9.42, 20.515], [6.941, 7.073, 24.632], [7.606, 10.087, 13.512], [6.998, 5.208, 21.008], [4.06, -0.147, 15.801], [3.438, 3.809, 16.423], [10.442, 5.634, 23.108], [3.438, 4.26, 24.582], [8.696, 2.97, 24.205], [6.865, 0.782, 17.358], [5.194, 8.221, 24.202], [7.729, 2.961, 19.449], [1.694, 6.75, 22.816], [5.191, 1.505, 22.811], [5.193, 6.752, 22.814], [3.44, 9.511, 24.565], [4.792, -0.264, 18.651], [5.637, 9.802, 16.826], [1.546, 4.673, 16.852], [10.341, 5.574, 21.071], [10.545, 0.345, 21.024], [6.131, 4.788, 18.493], [10.441, 7.072, 24.631], [3.443, 5.634, 23.108], [5.576, 7.718, 16.909], [5.262, 4.369, 20.439], [10.343, 3.304, 19.984], [1.913, -0.129, 18.755], [6.942, 5.637, 23.105], [0.411, 2.845, 17.983], [10.446, 1.82, 24.625], [10.155, 2.756, 15.943], [8.693, 8.224, 24.203], [9.531, 4.474, 17.918], [8.698, 4.229, 22.625], [1.697, 1.504, 22.806], [1.688, 9.476, 22.618], [8.907, 3.804, 14.059], [6.945, 9.516, 24.574], [3.487, 5.163, 20.932], [5.198, 9.477, 22.619], [10.447, 4.262, 24.582], [1.911, 9.392, 20.541], [3.443, 1.817, 24.632], [5.002, 2.558, 19.76], [3.54, 8.32, 20.463], [5.188, 4.226, 22.626], [5.192, 2.97, 24.206], [2.056, 2.91, 12.138], [6.943, 4.263, 24.576], [6.559, 2.669, 17.814], [3.448, 1.393, 18.969], [8.625, 8.084, 20.53], [0.265, 8.41, 19.918], [8.691, 6.753, 22.814], [10.444, 0.385, 23.098], [6.942, 1.823, 24.628], [1.693, 8.22, 24.203], [6.942, 0.387, 23.1], [3.445, 7.07, 24.634], [10.442, 9.514, 24.573], [8.694, 1.504, 22.812], [8.566, 9.58, 19.218], [7.592, 3.193, 16.177], [1.695, 2.969, 24.204], [1.693, 4.225, 22.623], [4.888, 5.177, 15.727], [8.748, 1.175, 20.256], [3.648, 5.415, 17.949], [2.139, 0.638, 15.336], [3.421, 0.448, 20.885], [9.595, 5.337, 16.005], [9.294, 9.198, 12.83], [6.529, 8.373, 12.64], [7.845, 4.394, 12.755], [0.739, 8.954, 12.421], [2.217, 7.23, 16.651], [8.346, 1.2, 14.43], [6.756, 9.287, 15.08], [5.346, 6.0, 17.416], [10.37, 9.497, 18.003], [0.258, 4.856, 10.822], [2.201, 3.029, 19.29], [0.53, -0.169, 16.103], [1.406, 6.007, 19.094], [6.09, 6.908, 14.606], [7.755, 6.3, 15.52], [4.601, 2.497, 17.275], [6.469, 0.629, 12.181]]}, "run_times": ["melt and quench of 2 cells with the learned potential PET-MAD, 64 runs (167 atoms): 2,063 to 5,001 s each on 4 vCPUs (AMD EPYC, Intel Xeon).", "r²SCAN relaxation, 128 runs (167 atoms): 434 to 13,799 s each on 16 vCPUs (AMD EPYC, Intel Xeon).", "HSE06 single point, 4 runs (167 atoms): 563 to 1,136 s each on 16 vCPUs (AMD EPYC, Intel Xeon)."]}